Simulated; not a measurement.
{"material": "amorphous In₈₅W₁₅ oxide", "family": "amorphous oxide semiconductors", "design": {"base": "In", "second": "W", "second_percent": 15, "third": null, "third_percent": 0, "fourth": null, "fourth_percent": 0}, "nominal_atomic_percent": {"In": 31.19, "O": 63.3, "W": 5.5}, "method": "One cell of this glass, which learned potentials quenched from the melt and DFT then relaxed. One cell's values scatter about the glass's. Springs kept the hot anions from pairing. So fast a quench leaves more disorder than a real glass has, and the composition may really crystallise or unmix. VASP then calculated the cells in r²SCAN+rVV10 at one k-point, without spin. A cell counts as relaxed if no force is over 0.15 eV/Å. A learned potential proposes how the ions follow a strain or a field, and directions in which it slides are pinned. That can leave one cell's modulus a fifth too high. The moduli are Voigt's averages, an upper bound. Neighbours are counted within 1.32 times the cation's usual distance to its three nearest anions, and their means are over the cations. The mean bond length averages each kind of bond's median. The formation energy is from the elements' crystals and molecules, whose runs had their own cutoff and k-meshes, with no correction. The electrons' responses are plain r²SCAN's. ε∞ is from our DFT code, by perturbation theory on a 3×3×3 mesh, with the cells as VASP had relaxed them. The ions' part of κ is VASP's, with Born charges from a finite field at one k-point. The spectrum is VASP's, of independent electrons on a 3×3×3 mesh, with the empty bands raised by HSE06's shift. Tauc's line is fitted where α is 30,000 to 200,000 per cm, and no gap is given where it ends well below the cells' lowest transitions. The index is at 633 nm, from our DFT code's ε∞, with that spectrum's dispersion.", "check_against_measurements": {"summary": "Against measurements on dense films and bulk glasses of oxides and oxynitrides, this method's mean error, and its root-mean-square error in a change, were: density 1% low and 5% (45 cases); Young's modulus 18% low and 21% (29 cases); index 1% high and 3% (34 cases); dielectric constant κ 3% low and 37% (76 cases); Tauc gap 13% low and 23% (31 cases, and 1 with no value). Over amorphous materials of all sorts, they were 1% high and 2% for 50 bond lengths, and 1% high and 13% for 53 coordination numbers. No formation energy or thermal conductivity was compared. Those cases had ε∞ from VASP's finite field at one k-point, so the index and κ with our DFT code's ε∞ haven't been compared with measurements.", "properties": {"density": {"bar": "met", "least_change_taken_as_resolved": "12%"}, "Young's modulus": {"bar": "missed, with an error in a change of 21% (23% among films), against a bar of 11% and 64% for predicting no change", "least_change_taken_as_resolved": "26%"}, "refractive index": {"bar": "missed, with an error in a change of 4.1% among films, against a bar of 3.5% and 19% for predicting no change", "least_change_taken_as_resolved": "7%"}, "dielectric constant κ": {"bar": "missed, with an error in a change of 37% (45% among films), against a bar of 15% and 90% for predicting no change", "least_change_taken_as_resolved": "57%"}, "mean bond length": {"bar": "missed, with an error in a change of 2.7% among films, against a bar of 2% and 22% for predicting no change", "least_change_taken_as_resolved": "4%"}, "mean coordination number": {"bar": "missed, with an error in a change of 13% (15% among films), against a bar of 10% and 69% for predicting no change", "least_change_taken_as_resolved": "17%"}}}, "atoms_in_the_cell": {"In": 32, "O": 66, "W": 6}, "density_g_per_cm3": 6.97, "youngs_modulus_gpa": 83.238, "mean_coordination": 5.605, "mean_bond_length_angstrom": 2.112, "formation_energy_ev_per_atom": -1.884, "static_dielectric_constant": 17.956, "refractive_index": 2.163, "tauc_gap_ev": 3.066, "bulk_modulus_gpa": 90.119, "shear_modulus_gpa": 30.919, "electronic_dielectric_constant": 4.433, "hse06_gap_between_levels_at_gamma_ev": 2.818, "failures": [], "structure_from_the_learned_potential": {"cubic_cell_side_angstrom": 11.255, "positions_angstrom": {"In": [[1.145, 2.182, 4.358], [0.83, 7.332, 1.471], [7.052, 4.189, 0.848], [8.112, 7.353, 2.863], [5.938, 10.458, 7.894], [6.305, 2.53, 6.625], [1.407, 4.505, 6.742], [11.14, 7.071, 4.496], [4.757, 1.326, 2.127], [6.999, 10.112, 1.943], [3.107, 8.676, 6.586], [9.757, 1.381, 1.953], [2.032, 2.208, 0.208], [7.749, 0.259, 4.712], [7.638, 4.807, 9.02], [10.841, 7.252, 7.891], [3.849, 3.903, 3.749], [1.533, 9.775, 3.373], [4.362, 0.08, 4.963], [5.759, 1.54, 10.149], [4.257, 7.854, 3.427], [3.125, 0.79, 8.369], [9.382, 3.605, 6.041], [7.141, 3.889, 3.819], [0.352, 1.985, 8.457], [5.006, 5.814, 6.456], [0.751, 10.622, 11.148], [2.488, 6.751, 8.967], [5.832, 7.419, 9.372], [3.939, 3.891, 8.906], [8.879, 8.087, 10.634], [9.818, 4.533, 2.495]], "O": [[6.92, 3.277, 10.312], [0.729, 5.584, 0.416], [3.939, 7.196, 5.402], [2.555, 9.528, 10.645], [7.817, 2.325, 5.068], [5.284, 8.786, 10.934], [4.938, 2.196, 8.125], [8.34, 2.978, 2.095], [6.508, 8.488, 7.615], [3.229, 0.489, 0.922], [4.079, 7.895, 8.41], [0.846, 0.181, 4.473], [3.12, 5.256, 10.302], [3.304, 9.604, 4.517], [4.063, 5.794, 2.788], [2.793, 3.854, 1.529], [1.475, 8.135, 7.739], [6.084, 0.504, 6.159], [8.776, 7.079, 7.471], [0.307, 9.109, 5.082], [5.541, 3.236, 2.447], [9.044, 7.72, 4.767], [7.22, 0.621, 8.847], [7.741, 3.829, 7.235], [10.889, 2.822, 3.1], [8.992, 4.797, 4.458], [2.053, 3.981, 4.78], [0.45, 3.288, 10.283], [10.332, 6.588, 2.587], [3.199, 5.274, 7.429], [7.494, 6.554, 10.201], [7.601, 9.66, 5.697], [7.501, 5.466, 2.4], [10.211, 9.387, 7.287], [8.62, 11.155, 2.866], [5.87, 0.102, 3.453], [1.568, 0.805, 9.8], [7.83, 9.625, 9.666], [6.695, 6.727, 5.52], [8.413, 8.669, 1.283], [9.811, 1.04, 8.705], [4.595, 11.039, 9.577], [3.859, 10.633, 6.971], [5.778, 0.08, 0.655], [11.221, 5.969, 6.188], [3.857, 9.384, 1.861], [10.217, 10.053, 10.243], [6.281, 8.419, 3.046], [9.691, 0.346, 5.73], [5.409, 4.047, 5.259], [0.59, 9.382, 1.552], [3.442, 1.696, 3.879], [10.544, 7.059, 10.034], [5.643, 5.381, 8.428], [11.229, 2.893, 6.495], [0.8, 5.515, 8.743], [9.493, 4.731, 0.292], [0.364, 1.084, 1.028], [8.606, 0.777, 0.08], [9.704, 4.64, 8.921], [2.918, 7.071, 0.838], [2.262, 2.725, 7.945], [0.967, 0.144, 7.211], [1.66, 7.577, 3.388], [5.325, 5.443, 0.427], [3.964, 2.6, 10.597]], "W": [[3.617, 5.424, 0.896], [11.024, 10.53, 6.177], [4.078, 10.022, 0.184], [8.814, 11.232, 9.78], [7.814, 7.936, 6.197], [10.874, 4.947, 10.327]]}}, "structure_relaxed_by_dft": {"cubic_cell_side_angstrom": 11.159, "positions_angstrom": {"In": [[1.155, 2.106, 4.395], [0.692, 7.262, 1.294], [7.248, 4.601, 0.53], [8.027, 7.185, 3.04], [5.847, 10.35, 7.766], [6.306, 2.636, 6.443], [1.48, 4.48, 6.643], [11.156, 7.0, 4.406], [4.644, 1.288, 2.127], [6.918, 9.946, 1.91], [2.927, 8.649, 6.53], [9.587, 1.403, 1.962], [1.998, 2.188, 0.183], [7.585, 0.224, 4.644], [7.727, 4.829, 8.668], [10.815, 7.243, 7.78], [3.798, 3.92, 3.709], [1.551, 9.681, 3.258], [4.282, 0.12, 4.987], [5.85, 1.566, 10.08], [4.192, 7.844, 3.389], [3.221, 0.89, 8.457], [9.399, 3.406, 5.513], [7.061, 3.896, 3.524], [0.332, 1.994, 8.334], [4.966, 5.913, 6.432], [0.702, 10.566, 11.029], [2.516, 6.85, 9.174], [5.869, 7.361, 9.403], [3.999, 3.892, 8.777], [8.913, 7.931, 10.73], [10.027, 4.509, 2.347]], "O": [[6.902, 3.356, 10.108], [0.656, 5.076, 0.881], [3.836, 7.189, 5.345], [2.533, 9.468, 10.467], [7.678, 2.322, 4.77], [5.216, 8.614, 10.98], [5.039, 2.237, 8.006], [8.342, 3.134, 1.88], [6.665, 8.452, 7.749], [3.137, 0.46, 0.916], [4.141, 7.8, 8.313], [0.649, 0.092, 4.4], [2.878, 4.945, 10.172], [3.227, 9.578, 4.509], [3.829, 5.846, 2.601], [2.905, 3.666, 1.463], [1.464, 8.197, 7.917], [6.018, 0.57, 6.112], [8.766, 6.849, 7.664], [0.541, 8.926, 5.199], [5.364, 3.159, 2.501], [9.096, 7.716, 4.841], [7.202, 0.494, 8.752], [7.966, 3.687, 7.009], [10.596, 2.74, 3.415], [8.893, 4.888, 4.179], [1.972, 4.033, 4.627], [0.54, 3.251, 10.164], [10.216, 6.618, 2.569], [3.173, 5.327, 7.43], [7.513, 6.378, 10.223], [7.425, 9.566, 5.691], [6.985, 5.587, 2.305], [9.839, 9.16, 7.012], [8.503, 11.04, 2.833], [5.731, 0.053, 3.435], [1.516, 0.79, 9.677], [7.721, 9.438, 9.885], [6.802, 6.729, 5.661], [8.345, 8.491, 1.432], [9.781, 0.984, 8.772], [4.649, 10.9, 9.54], [3.771, 10.573, 6.982], [5.709, 0.063, 0.675], [0.087, 5.951, 6.132], [3.679, 9.295, 1.852], [10.154, 9.821, 10.09], [6.208, 8.347, 3.13], [9.507, 0.37, 5.684], [5.346, 4.156, 5.202], [0.51, 9.349, 1.505], [3.27, 1.652, 3.924], [10.78, 7.035, 10.456], [5.705, 5.366, 8.322], [0.031, 2.85, 6.348], [0.757, 5.632, 8.778], [9.405, 4.944, 0.31], [0.303, 1.146, 1.062], [8.504, 0.706, 0.13], [9.71, 4.433, 9.049], [2.64, 6.972, 0.376], [2.276, 2.691, 7.758], [0.789, 0.033, 7.166], [1.674, 7.515, 3.193], [5.126, 5.411, 0.22], [3.877, 2.364, 10.279]], "W": [[3.461, 5.338, 0.805], [10.852, 10.409, 6.031], [4.031, 9.935, 0.162], [8.719, 11.038, 9.745], [7.941, 7.94, 6.321], [10.916, 4.933, 10.308]]}}, "run_times": ["melt and quench on the learned potential PET-MAD-S 1.6 (100 atoms): 3,240 s on 16 vCPUs (Intel Xeon).", "r²SCAN response to a field in our DFT code, 4 runs (100 to 104 atoms): 34 to 41 s each on one H100."]}